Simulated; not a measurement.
{"formula": "MgTi2O4", "space_group": "Imma", "property": "effective masses", "method": {"name": "r²SCAN+U without spin–orbit coupling or phonons, as the bare bands' conductivity masses, averaged over each edge's carriers at 300 K", "program": "The DFT code and BoltzTraP2 26.3.1"}, "notes": ["A carrier's mass is the harmonic mean over directions.", "The distance to the next band is the least at one k-point, among the states within 0.1 eV of the edge.", "The moments are held in their order, which a real crystal may have lost at 300 K. Another order, even of nearly the same energy, can halve or double a heavy mass.", "These masses can depend strongly on the U, and with the same U two codes differed by a quarter in one of our tests. Real carriers in such a crystal may hop as small polarons, which are left out.", "Coordinates of k are in the reciprocal axes of the conventional cell.", "The remaining notes are on the crystal's structure and ground state.", "r²SCAN+U can choose the wrong magnetic order, or give one to a crystal that really has none.", "A U can give moments to a compound with one d electron that really has none, as it does the metal SrVO₃, and VO₂, whose ions really pair."], "caution": "Some of these results are doubtful; see the notes after them.", "values": {"electron_mass_mₑ": 6.1, "electron_masses_by_direction_mₑ": {"along c": 5.0, "along b": 5.2, "along a": 10}, "electron_density_of_states_mass_mₑ": 11, "effective_density_of_conduction_states_at_300_K_per_cm3": 8.9e+20, "conduction_bottom_at": "zone-boundary point k = (0.5, 0, 0.5)", "distance_to_the_next_conduction_band_of_its_spin_eV": 0.15, "hole_mass_mₑ": 4.6, "hole_masses_by_direction_mₑ": {"along c": 3.4, "along a": 5.0, "along b": 6.1}, "hole_density_of_states_mass_mₑ": 4.7, "effective_density_of_valence_states_at_300_K_per_cm3": 2.6e+20, "valence_top_at": "zone-boundary point k = (0, 0, 1)", "distance_to_the_next_valence_band_of_its_spin_eV": 0.26}, "structure": {"cell": {"a": 5.938, "b": 6.004, "c": 8.706}, "sites": [["Mg", "4a", 0, 0, 0], ["Ti", "4c", 0.25, 0.25, 0.25], ["Ti", "4e", 0, 0.25, 0.6215], ["O", "8h", 0, 0.0031, 0.2389], ["O", "8i", 0.2435, 0.25, 0.0207]], "relaxed_in": "r²SCAN+U (U = 1.4 eV on Ti)", "starting_structure": "a calculated one from the Materials Project"}, "ground_state": {"method": "r²SCAN+U", "program": "dft", "energy_above_hull_meV_per_atom": 60, "magnetic_order": "antiferromagnetic"}, "notes_on_the_results": {"notes": ["HSE06 puts the conduction bottom at zone-boundary point k = (0, 0, 1), so the electrons' masses may differ from these.", "The gap of these bands, 1.31 eV, is well under HSE06's, 2.26, but HSE06 can overstate the gaps of such compounds, so either may be the nearer.", "The remaining notes are on the crystal's structure and ground state.", "The crystal lies 60 meV per atom above another structure of this formula, one from the Materials Project in space group P4_1."], "on_the_method": {"known_error": "We have no test on magnets or on bands as narrow as its electrons' and holes', whose masses depend strongly on the functional and the U, and whose real carriers often hop as small polarons."}}, "run_times": {"this_property": ["r²SCAN+U single point with band energies, 5 runs (14 atoms, 245 k-points, spin-polarised): from 15 s (bands at 1 k-point) to 57 s (bands at 320 k-points) on 16 vCPUs (AMD EPYC), summing to 3.1 min.", "BoltzTraP2, band interpolation and Boltzmann transport (14 atoms, 12 bands, 359 irreducible k-points): 9 s on 4 vCPUs (AMD EPYC).", "Together these used 50 vCPU-minutes."]}}